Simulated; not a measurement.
{"formula": "Ba4SrAu3", "space_group": "Cc", "property": "surface energy and work function", "of": {"face": "(1 0 2)", "terminations": ["BaAu0.5 (out of Ba4SrAu2), with half a plane of Au at 2.14 Å, Ba3Sr0.5Au1.5 (out of Ba4SrAu2) at 2.32 Å and Au at 4.46 Å beneath it as cut", "BaSr0.5Au0.5 (out of Ba4SrAu2), with half a plane of Au at 0.19 Å, Ba3SrAu1.5 (out of Ba4SrAu2) at 2.32 Å and Au at 2.51 Å beneath it as cut"]}, "method": {"name": "r²SCAN on a slab", "program": "dft", "known_error": "In our r²SCAN tests, work functions were 0.2 eV too low on average and up to 0.7 (37 faces of 16 crystals), and five elements' mean surface energies within 21% of measurement; compounds' are untested."}, "notes": ["The surface stress is rough: in our test on one face of a metal, it went from 0.8 to 1.9 N/m with the mesh and the thickness.", "The cut isn't flat, but goes round some atoms.", "The cut breaks 7.1 Ba–Au (3.24 to 3.36 Å) and 0.6 Sr–Au (3.16 Å) bonds per nm², for the two new faces together.", "The slab's two sides differ, so its energy and stress are their means, and any pair of numbers is in the order of the terminations.", "The slab is bare and stoichiometric. A learned potential (PET-OMat) chose its cut and starting positions, from which r²SCAN relaxed it, with its middle held. A reconstruction may have been missed, and no other thickness was tried.", "The values leave out spin–orbit coupling."], "values": {"mean_surface_energy_J_per_m2": 0.5, "work_function_eV": [2.37, 2.43], "mean_tensile_surface_stress_averaged_over_directions_N_per_m": 0.2, "outer_atoms_move_out_from_slab_middle_A": [{"Ba": -0.16, "Au": -0.14}, {"Sr": -0.15, "Ba": {"least": -0.16, "greatest": -0.05}, "Au": -0.23}]}, "structure": {"cell": {"a": 15.801, "b": 8.164, "c": 12.015, "beta": 112.52}, "sites": [["Ba", "4a", 0, 0.1612, 0], ["Ba", "4a", 0.0933, 0.3248, 0.7013], ["Ba", "4a", 0.1884, 0.164, 0.4066], ["Ba", "4a", 0.2905, 0.3322, 0.102], ["Sr", "4a", 0.3987, 0.1687, 0.8016], ["Au", "4a", 0.0896, 0.4994, 0.449], ["Au", "4a", 0.2057, 0.002, 0.6642], ["Au", "4a", 0.486, 0.4916, 0.7462]], "relaxed_in": "r²SCAN", "starting_structure": "a calculated one from the Alexandria database", "slab": {"atoms": 80, "thickness_A": 11.6, "surface_cell": {"a": 8.16, "b": 37.87, "gamma": 90.0}}}, "ground_state": {"method": "r²SCAN", "program": "dft", "energy_above_hull_meV_per_atom": 16, "magnetic_order": "none"}, "notes_on_the_results": {"notes": ["Relaxing forms new Au–Au bonds of 2.98 Å.", "Another cut of this face gives 0.47 J/m², as the mean of its two sides."]}, "run_times": {"this_property": ["The learned potential PET-OMat, first guess at the structure, which DFT may not use (16 atoms): 8 s on 4 vCPUs (AMD EPYC).", "The learned potential PET-OMat, screening and relaxations of candidate slabs, 3 runs (at most 112 atoms): from 42 s (1 face) to 6.2 min (18 faces) on 16 vCPUs (AMD EPYC), summing to 7.8 min.", "r²SCAN relaxation in a fixed cell, 5 runs (cell with vacuum): from 1.8 min (32 atoms, 15 k-points, 5 steps) to 16 min (80 atoms, 9 k-points, 7 steps) on 16 vCPUs, summing to 33 min.", "r²SCAN relaxation in a fixed cell (80 atoms, 9 k-points, cell with vacuum, 8 steps): 12 min on 32 vCPUs (Intel Xeon).", "r²SCAN single point, 9 runs: from 67 s (16 atoms, 315 k-points) to 12 min (80 atoms, 16 k-points, cell with vacuum) on 16 vCPUs, summing to 49 min.", "Together these used 30 vCPU-hours.", "These runs were for 6 cuts of its faces together."]}}